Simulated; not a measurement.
{"property": "migration barrier, by several methods", "host": "SiC", "host_structure": "4H", "defect": "interstitial He", "charge": 0, "unpaired_electrons": 0, "definition": "The highest point of the lowest path that was found on which the guest can travel without end in at least one direction, counted from the defect's lowest form (a form is a relaxed local minimum), at a fixed charge and spin. As for diffusion in equilibrium, the path needn't pass through that form, though a guest that starts there has to get out of it first. The guest may take a host atom's site while that atom stays beside it (within 3.3 Å for the lowest form, unless the path has a lower one, and about 4.7 Å on the way, or 0.3 Å more in the larger cell). It leaves out the energy to form the defect, and any trapping at others. That path is r²SCAN's, for travel within the (0 0 1) plane. Only this charge was tried. It needn't be the stable one at a given Fermi level.", "in_every_method": "The structures are r²SCAN's, in fixed supercells on the host's r²SCAN lattice, and the other methods' values are at those. A method shares the doubts of those that it builds on. There is no zero-point, thermal or spin–orbit term, and the two functionals have no added dispersion term. The values are for supercells with no spin polarisation, and a state with opposite moments on two parts of the defect can be lower.", "check_against_measurements": "Only the two functionals were set against measurements of anything like this defect. The search can miss a lower form or path, which no later method would mend, and a measured barrier can include trapping or be along a harder direction.", "methods": [{"method": "r²SCAN", "program": "dft", "how": "Plane-wave PAW DFT, on the host's r²SCAN lattice, with the supercell fixed and all atoms free. Forms were relaxed from many starts and joined by climbing-image elastic bands, in r²SCAN at 420 eV, in 96 sites with one mean-value k-point. The search then went on from its low forms and hops in 400 sites with one mean-value k-point. In all it took 71 relaxations and 46 bands in r²SCAN. r²SCAN's barrier is from single points on the deciding structures, at 520 eV with 2×2×2 k-points. Those runs were made earlier, and aren't among the times below.", "known_error": "It missed 10 loosely measured barriers of interstitials, most in nitrides, by 0.43 eV on average (at worst 1.15 too low).", "barrier_eV": 2.15}, {"method": "HSE06", "program": "dft", "how": "r²SCAN's value, plus the change from r²SCAN to HSE06 in self-consistent single points, in 96 sites at 520 eV with one mean-value k-point.", "known_error": "With its own structures it did about as well as r²SCAN on those.", "barrier_eV": 2.14}, {"method": "RPA+ on r²SCAN's orbitals", "program": "dft", "how": "r²SCAN's value, plus the change from r²SCAN to exact exchange with random-phase correlation and a local short-range correction, evaluated once on r²SCAN's orbitals. That is for the whole cell of 96 sites at 500 eV, without the cores' correlation, at the one k-point (½, ½, 0).", "known_error": "It wasn't checked on this sort of defect, and was no nearer than r²SCAN to other guests' measured barriers. Another k-point moved its change by up to 0.24 eV in a test with a small gap, and by 0.03 or less in four others.", "barrier_eV": 2.17, "each_run_with_its_scf": ["11.3 minutes on 32 vCPUs, with 19 GiB", "12.1 minutes on 32 vCPUs, with 19 GiB"]}, {"method": "RPA+ on HSE06's orbitals", "program": "dft", "how": "HSE06's value, plus the change from HSE06 to exact exchange with random-phase correlation and a local short-range correction, evaluated once on HSE06's orbitals. That is for the whole cell of 96 sites at 500 eV, without the cores' correlation, at the one k-point (½, ½, 0).", "known_error": "It wasn't checked on this sort of defect, and was no nearer than r²SCAN to other guests' measured barriers. Other k-points moved its change by up to 0.05 eV in five hops in Si and Ge.", "barrier_eV": 2.17, "each_run_with_its_scf": ["11.8 minutes on 32 vCPUs, with 24 GiB", "19.6 minutes on 32 vCPUs, with 24 GiB"]}, {"method": "CCSD(T) embedded in RPA+", "program": "dft", "how": "The value in RPA+ on HSE06's orbitals, plus the change when coupled cluster with singles, doubles and perturbative triples replaces it for 58 electrons on and around 1 He, 7 C and 9 Si, in the same cell and at the same k-point. It keeps about 8 to 11 virtual natural orbitals for each occupied one, with an MP2 correction for more. The rest of the crystal stays in RPA+.", "known_error": "It wasn't checked on this sort of defect, and was no nearer than r²SCAN to other guests' measured barriers. A larger region or more virtual orbitals moved it by up to 0.03 eV in five simple closed-shell hops.", "barrier_eV": 2.19, "each_run_with_its_scf_and_rpa": ["32.8 minutes on 32 vCPUs, with 37 GiB", "32.5 minutes on 32 vCPUs, with 37 GiB"]}], "warnings_in_those_runs": {"correlation_precision": "With these settings, the correlated method runs partly below double precision."}, "structures": {"about": "r²SCAN's places in the smaller cell, in Å, of the atoms near the change, at the minimum and then at the saddle, where like atoms are paired by nearness. The saddle needn't lie beside the minimum, so the arrows needn't show a single hop, and an atom's periodic image may be nearer to the guest than the place that is shown. A star marks CCSD(T)'s region.", "unit_cell_ang": [[3.078, 0.0, 0.0], [-1.539, 2.665, 0.0], [0.0, 0.0, 10.077]], "supercell_ang": [[0.0, 0.0, 10.077], [0.0, 10.661, 0.0], [-9.233, -5.33, 0.0]], "atoms": ["He* 0.00 0.00 0.00 → 0.00 0.77 -2.37", "C* -1.55 0.89 -1.47 → -1.62 0.91 -1.43", "C* 1.54 0.89 -1.47 → 1.62 0.91 -1.43", "C* 0.00 0.00 -3.98 → 0.00 -0.03 -4.07", "Si* 0.00 1.82 -0.85 → 0.00 1.80 -0.76", "Si* -1.54 0.89 -3.36 → -1.61 0.87 -3.39", "Si* 1.54 0.89 -3.36 → 1.61 0.87 -3.39", "Si* 1.58 -0.91 -0.85 → 1.56 -0.87 -0.83", "Si* -1.58 -0.91 -0.85 → -1.56 -0.87 -0.83", "C* 0.00 1.81 1.07 → 0.00 1.78 1.10", "C* 1.56 -0.90 1.07 → 1.54 -0.89 1.06", "C* -1.56 -0.90 1.07 → -1.54 -0.89 1.06", "C* 0.00 -1.79 -1.47 → 0.00 -1.74 -1.48", "Si* -1.55 0.89 1.69 → -1.55 0.89 1.69", "Si* 1.55 0.89 1.69 → 1.55 0.89 1.69", "Si* 0.00 -1.79 1.69 → 0.00 -1.78 1.67", "Si* 0.00 -1.78 -3.36 → 0.00 -1.77 -3.38", "C -1.54 2.66 -3.98 → -1.54 2.66 -3.98", "C 1.54 2.67 -3.98 → 1.54 2.66 -3.98", "C 0.00 3.57 -1.48 → 0.00 3.55 -1.46", "Si 0.00 3.56 -3.36 → 0.00 3.54 -3.35"]}, "run_times": ["r²SCAN single point, in the DFT code, 2 runs (97 atoms): 7 to 8 s each on 16 vCPUs (AMD EPYC).", "HSE06 single point, in the DFT code, 2 runs (97 atoms): 41 s each on 16 vCPUs (AMD EPYC).", "RPA+ single point on r²SCAN's orbitals, in the DFT code, 2 runs (97 atoms): 678 to 725 s each on 32 vCPUs (AMD EPYC).", "RPA+ single point on HSE06's orbitals, in the DFT code, 2 runs (97 atoms): 710 to 1,176 s each on 32 vCPUs (AMD EPYC).", "CCSD(T) within RPA+ single point on HSE06's orbitals, in the DFT code, 2 runs (97 atoms): 1,948 to 1,967 s each on 32 vCPUs (AMD EPYC)."]}